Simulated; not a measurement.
{"formula": "Ag3NpSe4", "space_group": "C2/m", "property": "plasma frequency and Fermi velocity", "method": {"name": "r²SCAN", "program": "The DFT code and BoltzTraP2 26.3.1", "known_error": "In our tests on 28 metals, its plasma frequencies missed the measured ones by 13% in the median and were mostly too high, most of all in the magnets Fe and FeSn, at 1.7 and 2.6 times the measured."}, "notes": ["BoltzTraP2 interpolated the bands from 562 irreducible k-points. The sums over the Fermi surface are at 300 K, without spin–orbit coupling. The plasma frequency is Drude's, unscreened. All electrons are taken to have one mean free path λ, which isn't calculated. Correlations that make electrons heavier are left out.", "In reality an actinide's 5f bands are much changed by spin–orbit coupling and by correlation, which are left out, so these figures are only a rough guide wherever those bands reach the Fermi level.", "These are the figures of the magnetic order that is given, and can change much with that order.", "The remaining notes are on the crystal's structure and ground state.", "A partly filled 5f shell has several states in r²SCAN, and a calculation can end in one that is up to 0.1 eV per atom above the lowest, with another gap and another ranking of the magnetic orders.", "The ground state's moments on neptunium are the spins alone, without the orbital moments that spin–orbit coupling brings. The real moments on neptunium, and their order, may be quite different, or they may vanish.", "r²SCAN puts the filled 5f levels of neptunium too high and the empty ones too low, which can close a gap, and then makes its magnetic order unreliable.", "r²SCAN can give a metal moments that are too large, or that the real one lacks, and can choose the wrong order."], "caution": "The crystal's structure or ground state is in some doubt; see the notes after the results.", "structure": {"cell": {"a": 11.101, "b": 7.935, "c": 4.197, "beta": 94.63}, "sites": [["Ag", "2a", 0, 0, 0], ["Ag", "4f", 0.25, 0.25, 0.5], ["Np", "2b", 0, 0.5, 0], ["Se", "4h", 0, 0.2532, 0.5], ["Se", "4i", 0.2471, 0, 0.9233]], "relaxed_in": "r²SCAN", "starting_structure": "a calculated one from the Alexandria database"}, "values": {"plasma_frequency_eV": 2.98, "rms_fermi_velocity_1e5_m_per_s": 4.91, "resistivity_times_mean_free_path_1e-16_ohm_m2": 28.6, "lowest_plasma_frequency_eV": 1.91, "highest_plasma_frequency_eV": 4.3, "resistivity_times_mean_free_path_along_best_axis_1e-16_ohm_m2": 15.0, "resistivity_times_mean_free_path_along_worst_axis_1e-16_ohm_m2": 57.4, "spin_polarisation_of_current_percent": 1}, "ground_state": {"method": "r²SCAN", "program": "dft", "energy_above_hull_meV_per_atom": 41, "magnetic_order": "ferromagnetic", "kind_of_order_is_decided_in_this_method": false}, "notes_on_the_results": {"notes": ["The plasma frequency is 4.30 eV along a, 2.15 along b and 1.91 normal to the ab plane, with a root mean square of 2.98.", "The resistivity times λ is 15.0 × 10⁻¹⁶ Ω m² along a, 47.9 along b and 57.4 normal to the ab plane, with a harmonic mean of 28.6.", "The mean plasma frequency is 2.12 eV for the majority spin and 2.10 eV for the minority spin, which add in squares. In these sums the two spins have 0.16 and 0.16 states per eV and atom, with root-mean-square velocities of 4.91 and 4.91 × 10⁵ m/s. With one relaxation time, the current's spin polarisation is 1%, in favour of the majority spin.", "The remaining notes are on the crystal's structure and ground state.", "The magnetic order is undecided, since the lowest states are too close to rank with confidence."]}, "run_times": {"this_property": ["r²SCAN single point with band energies, with its SCF unconverged, 3 runs (8 atoms, 560 k-points, spin-polarised): from 7.4 min (bands at 320 k-points) to 11 min (bands at 562 k-points) on 16 vCPUs (Intel Xeon), summing to 26 min.", "r²SCAN single point with band energies, 3 runs (8 atoms, 560 k-points, spin-polarised): from 8.8 min (bands at 200 k-points) to 9.7 min (bands at 562 k-points) on 32 vCPUs (Intel Xeon), summing to 28 min.", "BoltzTraP2, band interpolation and Boltzmann transport, 2 runs (8 atoms, 6 bands): 3 s (200 irreducible k-points) and 4 s (562 irreducible k-points) on 4 vCPUs (Intel Xeon).", "Together these used 22 vCPU-hours."]}}